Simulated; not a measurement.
{"molecule": "ZrCpCl3", "what": "How trichloro(cyclopentadienyl)zirconium ionises, takes up an electron and breaks into ions, in the gas", "formula": "C5H5Cl3Zr", "ligands": {"Cp": "cyclopentadienyl"}, "about": "Each species is calculated as one molecule in vacuum, in its lowest form found. Molecules are chosen to fill series, and some have never been made.", "series": ["The ions of MCpCl3, in the gas", "The ions of ZrCl3X, in the gas", "The ions of ZrCpX3, in the gas", "The ions of ZrCp₄₋ₙClₙ, in the gas", "The ions of ZrCpClₙ, in the gas", "Ions by the loss of Cp from MCpCl3, in the gas", "Ions by the loss of X from ZrCl3X, in the gas", "Ions by the loss of Cp from ZrCpX3, in the gas", "Ions by the loss of Cp from ZrCpClₙ, in the gas", "Ions by the loss of Cl from MCpCl3, in the gas", "Ions by the loss of Cl from ZrCl3X, in the gas", "Ions by the loss of X from ZrCpX3, in the gas", "Ions by the loss of Cl from ZrCp₄₋ₙClₙ, in the gas", "Ions by the loss of Cl from ZrCpClₙ, in the gas"], "method": {"program": "PySCF 2.15.1, with density fitting. Our own code converges most of its orbitals, by direct minimisation, moves the atoms, and does some of its sums in a faster order.", "structures": "Relaxed in ωB97X-D3(BJ) and def2-TZVP (def2-SVP on C and H past 12 atoms), with core potentials beyond Kr, and with diffuse s and p functions for an anion. Differences of its forces gave the harmonic vibrations. Hirshfeld's charges and spins rest on spherical, spin-restricted Hartree–Fock atoms in their ground configurations, with fractional fillings.", "search": "A neutral's shapes, conformers and spins were searched with the learned potential OrbMol-v2, and then with DFT. Each ion was relaxed in its likely spins, first in def2-SVP, from the neutral's structure, from forms that the potential proposed and, with up to 8 atoms, from stretched and bent ones. It's the lowest form that any start reached, even if its bonds changed. Other isomers weren't searched for, and may lie lower.", "energies": "Differences of single points on those structures, with all electrons and scalar relativity (X2C), in x2c-TZVPPall with diffuse s, p and d functions (on H, x2c-TZVPall with a diffuse s). Each electronic state is the lowest found in ωB97X-D3(BJ), and the other methods start from it. Open shells are unrestricted, and so is a singlet where that was found to lower it. The main method is ωB97M-V, whose VV10 term is added after convergence, and B2GP-PLYP is a double hybrid. Each species has the spin that is lowest in ωB97M-V, unless all three other functionals put another lower. PBE0, and r²SCAN more so, tend to spread a hole or an extra electron too widely, which makes such ions too stable. An anion counts only if it holds its electron, in ωB97M-V and at its own structure, since the energy of one that doesn't depends on the basis.", "shared_terms": "Every method's value includes the same spin–orbit shift, from two-component X2C with Boettger's screening, in a split-valence basis, with 30% exact and 70% non-collinear Slater exchange, whose spin part is scaled where a transition metal's spin would otherwise change. In tests that scaling itself lowered a state by up to 0.14 eV (2% of an ionisation energy), and which states had it isn't recorded. The shift can also miss much of a degenerate level's lowering, which matters most in small radicals of heavy metals. Adiabatic values and thresholds are for 0 K, with the same unscaled zero-point energies. Vertical ones have none. An affinity is positive where the anion lies below the neutral.", "neutrals_whose_search_was_refined_in_PBE0-D3(BJ)_in_dft": ["ZrCpCl3", "ZrCl3", "Cp", "ZrCpCl2"]}, "checks_against_measurements": ["On 24 measured vertical ionisation energies of transition metals' compounds (d⁰ and d¹⁰ halides and oxides, metallocenes and two carbonyls), ωB97M-V is off by a mean of 0.22 eV (2.3%), which passes the limit of 5% that was set beforehand, as do its trends. It had no case like this one, so this counts as unchecked.", "On 23 measured adiabatic ionisation energies of transition metals' compounds (small oxides, carbonyls, Cp compounds and three monofluorides), ωB97M-V is off by a mean of 0.22 eV (2.9%), which passes the limit of 5% that was set beforehand, as do its trends. It had no case like this one, so this counts as unchecked.", "On 36 measured adiabatic electron affinities of transition metals' compounds (mostly oxides and carbonyls, with only two halides), ωB97M-V is off by a mean of 0.20 eV (9.8%), which passes the limit of 12% that was set beforehand, as do its trends. It had no case like this one, so this counts as unchecked.", "On 14 measured vertical detachment energies (two thirds of them of metal halides' closed-shell anions), ωB97M-V is off by a mean of 0.13 eV (2.7%), but that is too few to judge. It gave no value for 1 more. Its mean signed error is -2.0%, and its largest is 0.22 eV. Its differences between related molecules are 17% off, and 5 of the 5 that are clearly not zero have the right sign. The other methods' mean errors are PBE0-D3(BJ) 11.1% on 14, r²SCAN-D4 15.0% on 14, B2GP-PLYP-D3(BJ) 5.4% on 14, CCSD(T) 1.2% on 14.", "On 16 measured thresholds of dissociative ionisation (of halomethanes, three hydrides and three carbonyls), ωB97M-V is off by a mean of 0.25 eV (2.1%), which passes the limit of 3% that was set beforehand, as do its trends. It had no case like this one, so this counts as unchecked.", "Vertical affinities and the other thresholds have no check of their own."], "check_of_the_search": "120 of these molecules, of up to 25 atoms, were drawn at random and calculated again from other starts, with twice the search. Of 63 main-group ones, 59 kept their ionisation energies and adiabatic affinity within 0.05 eV (about 0.5% of an ionisation energy), and in 1 a value changed by over 0.2 eV or only one search found the ion. Of 57 with a transition metal, 54 kept their ionisation energies and adiabatic affinity within 0.05 eV (about 0.5% of an ionisation energy), and in none a value changed by over 0.2 eV or only one search found the ion.", "check_in_a_second_code": "Psi4 1.11 repeated ωB97M-V's single points for 56 small molecules drawn at random, from its own first guess and with no search for the electronic state. Of 99 adiabatic ionisation energies and affinities, 88 agree within 0.02 eV (about 0.2% of an ionisation energy, or 1% of an affinity), and 9 differ by over 0.1 eV. In 8 of those Psi4's total energies are the higher, as they would be if it stopped in a higher state. The median difference is 0.3 meV. ", "doubts": ["Some of these results are doubtful; see the notes after them."], "ionisation": {"vertical_ionisation_energy": {"eV": {"ωB97M-V": 9.82, "PBE0-D3(BJ)": 9.6, "r²SCAN-D4": 9.4, "B2GP-PLYP-D3(BJ)": 9.79}, "agreement": "They agree on its sign, and span 0.42 eV (4% of ωB97M-V's).", "of_which_eV": {"spin–orbit": -0.01}}, "adiabatic_ionisation_energy": {"eV": {"ωB97M-V": 9.32, "PBE0-D3(BJ)": 9.2, "r²SCAN-D4": 9.05, "B2GP-PLYP-D3(BJ)": 9.34}, "agreement": "They agree on its sign, and span 0.29 eV (3% of ωB97M-V's).", "of_which_eV": {"zero-point": -0.07, "spin–orbit": 0.0}}, "the_ion's_relaxation_from_the_neutral's_structure_in_ωB97M-V_eV": -0.44, "the_orbital_that_is_emptied_in_ωB97M-V": {"percent_on": {"C 2p": 72, "Cl 3p": 19, "Zr 4d": 6}, "rms_radius_Å": 2.1, "without_that_electron_it_is_a": "doublet"}}, "attachment": {"vertical_electron_affinity": {"eV": {"ωB97M-V": 0.63, "PBE0-D3(BJ)": 0.61, "r²SCAN-D4": 0.56, "B2GP-PLYP-D3(BJ)": 0.48}, "agreement": "They agree on its sign, and span 0.15 eV (24% of ωB97M-V's).", "of_which_eV": {"spin–orbit": 0.01}}, "adiabatic_electron_affinity": {"eV": {"ωB97M-V": 1.17, "PBE0-D3(BJ)": 1.1, "r²SCAN-D4": 1.09, "B2GP-PLYP-D3(BJ)": 1.0}, "agreement": "They agree on its sign, and span 0.17 eV (15% of ωB97M-V's).", "of_which_eV": {"zero-point": 0.07, "spin–orbit": 0.0}}, "anion's_vertical_detachment_energy": {"eV": {"ωB97M-V": 1.55, "PBE0-D3(BJ)": 1.51, "r²SCAN-D4": 1.44, "B2GP-PLYP-D3(BJ)": 1.39}, "agreement": "They agree on its sign, and span 0.16 eV (10% of ωB97M-V's).", "of_which_eV": {"spin–orbit": 0.0}}, "the_ion's_relaxation_from_the_neutral's_structure_in_ωB97M-V_eV": -0.48, "the_extra_electron's_orbital_in_the_relaxed_anion_in_ωB97M-V": {"percent_on": {"Zr 4d": 64, "Cl 3p": 14, "C 2p": 13, "beyond the free atoms' filled and partly filled shells": 8}, "rms_radius_Å": 1.8, "without_that_electron_it_is_a": "singlet"}}, "breaking": {"a_threshold_is": "The least energy that an electron has to bring, for two parts at rest in their lowest forms. An ion can appear later than that, since no barrier or rate of breaking is calculated, and attachment happens only at the molecule's resonances, which aren't calculated either. A negative threshold means that the step gives out energy. To break a bond into neutrals or an ion pair, an electron usually has to excite the molecule first, which can take several eV more than the energy given. Only the breaks that are listed were calculated, and another, such as one within a ligand or the loss of H2 or HX, may need less.", "breaks": [{"parts": [{"species": "ZrCl3", "name": "zirconium trichloride", "spins": {"ZrCl3": "doublet", "ZrCl3⁺": "singlet", "ZrCl3⁻": "singlet"}, "in_ωB97M-V_eV": {"adiabatic ionisation energy": 7.89, "adiabatic electron affinity": 1.42}}, {"species": "Cp", "name": "cyclopentadienyl radical", "spins": {"Cp": "doublet", "Cp⁺": "triplet", "Cp⁻": "singlet"}, "in_ωB97M-V_eV": {"adiabatic ionisation energy": 8.32, "adiabatic electron affinity": 1.78}}], "thresholds": [{"bond dissociation energy at 0 K": "ZrCpCl3 → ZrCl3 + Cp", "eV": {"ωB97M-V": 4.23, "PBE0-D3(BJ)": 4.17, "r²SCAN-D4": 4.04, "B2GP-PLYP-D3(BJ)": 4.44}, "agreement": "They agree on its sign, and span 0.40 eV (9% of ωB97M-V's).", "of_which_eV": {"zero-point": -0.21, "spin–orbit": 0.0}}, {"dissociative ionisation": "e⁻ + ZrCpCl3 → ZrCl3⁺ + Cp + 2 e⁻", "eV": {"ωB97M-V": 12.11, "PBE0-D3(BJ)": 11.99, "r²SCAN-D4": 11.81, "B2GP-PLYP-D3(BJ)": 12.27}, "agreement": "They agree on its sign, and span 0.46 eV (4% of ωB97M-V's).", "of_which_eV": {"zero-point": -0.19, "spin–orbit": 0.0}, "dissociation_energy_of_ZrCpCl3⁺_into_these_in_ωB97M-V_eV": 2.8}, {"dissociative ionisation": "e⁻ + ZrCpCl3 → ZrCl3 + Cp⁺ + 2 e⁻", "eV": {"ωB97M-V": 12.54, "PBE0-D3(BJ)": 12.42, "r²SCAN-D4": 12.23, "B2GP-PLYP-D3(BJ)": 12.62}, "agreement": "They agree on its sign, and span 0.39 eV (3% of ωB97M-V's).", "of_which_eV": {"zero-point": -0.13, "spin–orbit": 0.0}, "dissociation_energy_of_ZrCpCl3⁺_into_these_in_ωB97M-V_eV": 3.23}, {"dissociative attachment": "e⁻ + ZrCpCl3 → ZrCl3⁻ + Cp", "eV": {"ωB97M-V": 2.81, "PBE0-D3(BJ)": 2.89, "r²SCAN-D4": 2.75, "B2GP-PLYP-D3(BJ)": 3.14}, "agreement": "They agree on its sign, and span 0.39 eV (14% of ωB97M-V's).", "of_which_eV": {"zero-point": -0.23, "spin–orbit": 0.0}, "dissociation_energy_of_ZrCpCl3⁻_into_these_in_ωB97M-V_eV": 3.98}, {"dissociative attachment": "e⁻ + ZrCpCl3 → ZrCl3 + Cp⁻", "eV": {"ωB97M-V": 2.44, "PBE0-D3(BJ)": 2.44, "r²SCAN-D4": 2.35, "B2GP-PLYP-D3(BJ)": 2.6}, "agreement": "They agree on its sign, and span 0.25 eV (10% of ωB97M-V's).", "of_which_eV": {"zero-point": -0.2, "spin–orbit": 0.0}, "dissociation_energy_of_ZrCpCl3⁻_into_these_in_ωB97M-V_eV": 3.62}, {"ion pair": "e⁻ + ZrCpCl3 → ZrCl3⁺ + Cp⁻ + e⁻", "eV": {"ωB97M-V": 10.33, "PBE0-D3(BJ)": 10.25, "r²SCAN-D4": 10.12, "B2GP-PLYP-D3(BJ)": 10.43}, "agreement": "They agree on its sign, and span 0.31 eV (3% of ωB97M-V's).", "of_which_eV": {"zero-point": -0.18, "spin–orbit": 0.0}}]}, {"parts": [{"species": "ZrCpCl2", "name": "dichloro(cyclopentadienyl)zirconium", "spins": {"ZrCpCl2": "doublet", "ZrCpCl2⁺": "singlet", "ZrCpCl2⁻": "triplet"}, "in_ωB97M-V_eV": {"adiabatic ionisation energy": 6.91, "adiabatic electron affinity": 0.92}}, {"species": "Cl", "name": "chlorine atom", "spins": {"Cl": "doublet", "Cl⁺": "triplet", "Cl⁻": "singlet"}, "in_ωB97M-V_eV": {"adiabatic ionisation energy": 12.99, "adiabatic electron affinity": 3.59}}], "thresholds": [{"bond dissociation energy at 0 K": "ZrCpCl3 → ZrCpCl2 + Cl", "eV": {"ωB97M-V": 4.7, "PBE0-D3(BJ)": 4.68, "r²SCAN-D4": 4.75, "B2GP-PLYP-D3(BJ)": 4.79}, "agreement": "They agree on its sign, and span 0.11 eV (2% of ωB97M-V's).", "of_which_eV": {"zero-point": -0.06, "spin–orbit": -0.04}}, {"dissociative ionisation": "e⁻ + ZrCpCl3 → ZrCpCl2⁺ + Cl + 2 e⁻", "eV": {"ωB97M-V": 11.61, "PBE0-D3(BJ)": 11.55, "r²SCAN-D4": 11.64, "B2GP-PLYP-D3(BJ)": 11.65}, "agreement": "They agree on its sign, and span 0.10 eV (1% of ωB97M-V's).", "of_which_eV": {"zero-point": -0.04, "spin–orbit": -0.04}, "dissociation_energy_of_ZrCpCl3⁺_into_these_in_ωB97M-V_eV": 2.29}, {"dissociative ionisation": "e⁻ + ZrCpCl3 → ZrCpCl2 + Cl⁺ + 2 e⁻", "eV": {"ωB97M-V": 17.68, "PBE0-D3(BJ)": 17.65, "r²SCAN-D4": 17.78, "B2GP-PLYP-D3(BJ)": 17.68}, "agreement": "They agree on its sign, and span 0.13 eV (1% of ωB97M-V's).", "of_which_eV": {"zero-point": -0.06, "spin–orbit": -0.01}, "dissociation_energy_of_ZrCpCl3⁺_into_these_in_ωB97M-V_eV": 8.37}, {"dissociative attachment": "e⁻ + ZrCpCl3 → ZrCpCl2⁻ + Cl", "eV": {"ωB97M-V": 3.78, "PBE0-D3(BJ)": 3.71, "r²SCAN-D4": 3.77, "B2GP-PLYP-D3(BJ)": 3.94}, "agreement": "They agree on its sign, and span 0.23 eV (6% of ωB97M-V's).", "of_which_eV": {"zero-point": -0.12, "spin–orbit": -0.04}, "dissociation_energy_of_ZrCpCl3⁻_into_these_in_ωB97M-V_eV": 4.95}, {"dissociative attachment": "e⁻ + ZrCpCl3 → ZrCpCl2 + Cl⁻", "eV": {"ωB97M-V": 1.11, "PBE0-D3(BJ)": 1.16, "r²SCAN-D4": 1.18, "B2GP-PLYP-D3(BJ)": 1.28}, "agreement": "They agree on its sign, and span 0.17 eV (15% of ωB97M-V's).", "of_which_eV": {"zero-point": -0.06, "spin–orbit": 0.0}, "dissociation_energy_of_ZrCpCl3⁻_into_these_in_ωB97M-V_eV": 2.28}, {"ion pair": "e⁻ + ZrCpCl3 → ZrCpCl2⁺ + Cl⁻ + e⁻", "eV": {"ωB97M-V": 8.02, "PBE0-D3(BJ)": 8.03, "r²SCAN-D4": 8.07, "B2GP-PLYP-D3(BJ)": 8.14}, "agreement": "They agree on its sign, and span 0.12 eV (1% of ωB97M-V's).", "of_which_eV": {"zero-point": -0.04, "spin–orbit": 0.0}}]}], "notes": ["In ωB97M-V the lowest dissociative ionisation here is e⁻ + ZrCpCl3 → ZrCpCl2⁺ + Cl + 2 e⁻, at 11.61 eV. It's the lowest in the other methods too.", "In ωB97M-V the lowest dissociative attachment here is e⁻ + ZrCpCl3 → ZrCpCl2 + Cl⁻, at 1.11 eV. It's the lowest in the other methods too."]}, "structures": [{"species": "ZrCpCl3", "spin": "singlet", "in_ωB97X-D3(BJ)": {"parts": [{"part": "Zr", "count": 1, "Hirshfeld_charge_e": 0.54}, {"part": "Cp", "count": 1, "distances_Å": {"Zr–C": [2.472, 2.474, 2.479, 2.482, 2.483]}, "Hirshfeld_charge_e": 0.1}, {"part": "Cl", "count": 3, "distances_Å": {"Zr–Cl": 2.35}, "Hirshfeld_charge_e": -0.21}], "angles_degrees": {"Cl–Zr–Cl": [106], "Cl–Zr–Cp": [113]}, "zero_point_energy_eV": 2.434, "atoms_Å": "Zr 0.000 0.000 0.000; C -0.489 -2.257 0.911; C -0.142 -2.425 -0.454; C 1.225 -2.071 -0.608; C 1.715 -1.666 0.656; C 0.654 -1.775 1.595; H -1.473 -2.428 1.347; H -0.812 -2.748 -1.252; H 1.783 -2.073 -1.543; H 2.720 -1.300 0.870; H 0.707 -1.509 2.651; Cl 0.235 0.570 -2.267; Cl 1.260 1.574 1.206; Cl -2.246 0.444 0.531"}}, {"species": "ZrCpCl3⁺", "spin": "doublet", "⟨S²⟩_in_ωB97M-V": 0.76, "starts_relaxed": {"by the learned potential": 24, "by DFT": 2}, "in_ωB97X-D3(BJ)": {"parts": [{"part": "Zr", "count": 1, "Hirshfeld_charge_e": 0.6, "Hirshfeld_spin": 0.05}, {"part": "Cp", "count": 1, "distances_Å": {"Zr–C": [2.572, 2.587, 2.6, 2.615, 2.645]}, "Hirshfeld_charge_e": 0.68, "Hirshfeld_spin": 0.81}, {"part": "Cl", "count": 1, "distances_Å": {"Zr–Cl": 2.299}, "Hirshfeld_charge_e": -0.07, "Hirshfeld_spin": 0.1}, {"part": "Cl", "count": 2, "distances_Å": {"Zr–Cl": 2.294}, "Hirshfeld_charge_e": -0.1, "Hirshfeld_spin": 0.02}], "angles_degrees": {"Cl–Zr–Cl": [107, 110, 112], "Cl–Zr–Cp": [103, 112, 113]}, "zero_point_energy_eV": 2.36, "atoms_Å": "Zr 0.000 0.000 0.000; C -0.390 -2.464 0.623; C 0.213 -2.551 -0.665; C 1.570 -2.009 -0.582; C 1.817 -1.707 0.739; C 0.595 -2.013 1.511; H -1.402 -2.779 0.884; H -0.240 -2.984 -1.560; H 2.263 -1.916 -1.420; H 2.749 -1.330 1.163; H 0.491 -1.909 2.594; Cl -0.613 0.004 -2.215; Cl 1.632 1.553 0.433; Cl -1.802 0.523 1.320"}}, {"species": "ZrCpCl3⁻", "spin": "doublet", "⟨S²⟩_in_ωB97M-V": 0.75, "starts_relaxed": {"by the learned potential": 24, "by DFT": 2}, "in_ωB97X-D3(BJ)": {"parts": [{"part": "Zr", "count": 1, "Hirshfeld_charge_e": 0.37, "Hirshfeld_spin": 0.67}, {"part": "Cp", "count": 1, "distances_Å": {"Zr–C": [2.39, 2.436, 2.439, 2.558, 2.56]}, "Hirshfeld_charge_e": -0.29, "Hirshfeld_spin": 0.18}, {"part": "Cl", "count": 3, "distances_Å": {"Zr–Cl": 2.472}, "Hirshfeld_charge_e": -0.36, "Hirshfeld_spin": 0.05}], "angles_degrees": {"Cl–Zr–Cl": [98, 99, 109], "Cl–Zr–Cp": [109, 131]}, "zero_point_energy_eV": 2.369, "atoms_Å": "Zr 0.000 0.000 0.000; C 0.628 -1.231 -2.006; C -0.746 -1.491 -1.712; C -0.773 -2.257 -0.505; C 0.571 -2.494 -0.093; C 1.429 -1.865 -1.010; H 1.007 -0.633 -2.836; H -1.607 -1.185 -2.306; H -1.666 -2.592 0.025; H 0.871 -3.000 0.824; H 2.513 -1.796 -0.932; Cl -0.374 -0.465 2.399; Cl -1.624 1.828 -0.285; Cl 2.072 1.329 -0.229"}}], "notes_on_the_results": {"doubts": ["The methods disagree on the spin of ZrCl3⁻: the triplet is lower in PBE0-D3(BJ), by up to 0.02 eV. The relaxed ZrCl3⁻ is taken as the singlet in every method.", "In the reference determinant of B2GP-PLYP-D3(BJ), ZrCl3⁻ is a mixture of spins (⟨S²⟩ is 0.62, against 0.00 for a pure singlet), which makes B2GP-PLYP-D3(BJ) less sure.", "The singlet of ZrCpCl2⁻ lies too close to its triplet to be sure of its spin."]}, "run_times": ["ωB97X-D3(BJ) relaxations of a neutral species, with its vibrations, and its single points in four functionals and with spin–orbit coupling, and its ions at that structure, its Hartree–Fock orbitals and its dipole in small fields, in PySCF, 2 runs (13 to 14 atoms): 1,864 to 2,314 s each on 8 vCPUs (AMD EPYC).", "search over the ions' shapes, conformers and spins, with the learned potential OrbMol-v2, 4 runs (4 to 14 atoms): 20 to 84 s each on 4 vCPUs (AMD EPYC).", "ωB97X-D3(BJ) relaxations of a cation, with its vibrations, and its single points in four functionals and with spin–orbit coupling, in PySCF, 2 runs (13 to 14 atoms): 973 to 1,624 s each on 8 vCPUs (AMD EPYC).", "ωB97X-D3(BJ) relaxations of an anion, with its vibrations, and its single points in four functionals and with spin–orbit coupling, in PySCF, 2 runs (13 to 14 atoms): 2,311 to 2,466 s each on 8 vCPUs (AMD EPYC, Intel Xeon).", "ωB97X-D3(BJ) relaxations of a neutral species, with its vibrations, and its single points in four functionals and with spin–orbit coupling, and its ions at that structure, its Hartree–Fock orbitals and its dipole in small fields, in PySCF, 3 runs (1 to 10 atoms): 20 to 519 s each on 4 vCPUs (AMD EPYC).", "ωB97X-D3(BJ) relaxations of a cation, with its vibrations, and its single points in four functionals and with spin–orbit coupling, in PySCF, 3 runs (1 to 10 atoms): 14 to 537 s each on 4 vCPUs (AMD EPYC).", "ωB97X-D3(BJ) relaxations of an anion, with its vibrations, and its single points in four functionals and with spin–orbit coupling, in PySCF, 3 runs (1 to 10 atoms): 13 to 1,141 s each on 4 vCPUs (AMD EPYC)."]}